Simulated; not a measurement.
{"formula": "NbPd2Pt", "space_group": "I4/mmm", "property": "optical response and colour of a metal", "method": {"name": "r²SCAN", "program": "dft", "known_error": "In our tests on 21 metals, its reflectance near 633 nm missed the measured one by 4 percentage points in the median, but by 19 to 28 in copper, TiN and AuAl₂, and in an earlier test by 38 in VN."}, "notes": ["The spectrum is that of independent particles, without local fields or spin–orbit coupling. The free electrons' damping isn't calculated, but taken as 0.1 eV. The transitions between bands are smeared by 0.1 eV, and their lifetimes, which would smooth peaks and dips, are left out.", "A reflectance is a flat surface's at normal incidence, and the colour is that of its mirror reflection in daylight. They and ε are means over polarisations. The film is free-standing and has that mean ε, and the sunlight is AM1.5G. The sphere is far smaller than the wavelength, and a value for a range is a mean over photon energy.", "The lowest plasmon is taken as the first energy at which ε₁ rises through zero with an ε₂ under 2, or under 5 if that zero is sharp. The strongest peak of energy loss can lie far higher. Over 8 eV ε₁ often grazes zero, so the plasmon can be many eV wide, and another zero could have counted. Its energy hasn't been tested against measurement."], "values": {"unscreened_plasma_energy_of_free_electrons_eV": 4.81, "least_unscreened_plasma_energy_over_polarisations_eV": 3.8, "polarisation_of_plasmon_and_onset": "across c", "lowest_plasmon_eV": 21.74, "interband_onset_eV": null, "reflectance_percent": {"450 nm": 64, "550 nm": 57, "633 nm": 55, "650 nm": 56}, "permittivity_at_633_nm": {"ε1": 16, "ε2": 29}, "interband_ε2": {"0.5 eV": 18, "0.75 eV": 16, "1 eV": 20, "1.25 eV": 21, "1.5 eV": 25, "2 eV": 29, "3 eV": 39, "5 eV": 7.9}, "colour_CIELAB": {"L*": 80, "a*": 2, "b*": -6, "C*": 7}, "sunlight_absorbed_by_an_opaque_piece_percent": 43, "daylight_through_a_10_nm_film_percent": 13, "width_of_hyperbolic_range_eV": 0.0, "absorption_of_a_small_sphere_in_water_um2_per_um3": {"400 to 700 nm": 5.9, "700 to 1350 nm": 3.4}, "mean_interband_ε2_from_800_to_2500_nm": 20}, "structure": {"cell": {"a": 3.89, "c": 8.147}, "sites": [["Nb", "2a", 0, 0, 0], ["Pd", "4d", 0, 0.5, 0.25], ["Pt", "2b", 0, 0, 0.5]], "relaxed_in": "r²SCAN", "starting_structure": "a calculated one from the Alexandria database"}, "ground_state": {"method": "r²SCAN", "program": "dft", "energy_above_hull_meV_per_atom": 18, "magnetic_order": "none"}, "notes_on_the_results": {"notes": ["The free electrons' plasma energy is 4.81 eV (5.2 across c and 3.8 along c). The plasmon is given for light polarised across c, where the crystal conducts best. That polarisation's ε₁ first rises through zero at 0.87 eV, but with an ε₂ of 21 that is too damped to count as a plasmon. The lowest zero that is sharp, or has little loss, is the plasmon at 21.74 eV.", "Up to 8 eV, the mean ε₂ of the transitions between bands has a local peak of 44 at 2.8 eV. For light polarised across c, the ε₂ of the transitions between bands is already over 1 at 0.3 eV, the lowest energy that is looked at, so no onset is given. A clear window, in which it stays under 1 just above the plasmon, is looked for only where the plasmon lies under 5 eV.", "The absorption of a small sphere of it in water has no strong, clear peak between 0.5 and 5 eV, but rises to 58 μm² per μm³ by 5 eV. The sphere's plasmon needs ε₁ near −3.5 and a small ε₂.", "From 0.60 eV to 0.87 eV, ε₁ is negative for one polarisation and positive for another, and that is the widest of several such stretches. But to count as hyperbolic it has to be larger in size than ε₂ in both, and no such range is 0.05 eV wide. Within that stretch it comes nearest at 0.72 eV, where ε is −17 + 24i across c and 14 + 19i along c.", "The remaining notes are on the crystal's structure and ground state.", "Another structure of this formula, one from OQMD in space group Pmmn, lies 12 meV per atom below the crystal."]}, "run_times": {"this_property": ["r²SCAN single point with independent-particle optics (4 atoms, 972 k-points, 486-point k-mesh for the optics, 75 bands, k·p interpolation between the k-points): 57 s on 4 vCPUs (Intel Xeon)."]}}